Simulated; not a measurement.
{"formula": "Rb2NaYCl6", "space_group": "P2_1/c", "property": "relaxed structure and formation energy", "method": {"name": "r²SCAN+rVV10", "program": "dft"}, "notes": ["A learned potential took the relaxation's first steps, and DFT finished it. No distortion of lower symmetry was looked for, except any that an order of spins or orbitals brings, so the crystal may be unstable against one.", "The hull is built from a list of measured and predicted phases of these elements, in the same method. Most of those were relaxed by a learned potential and then loosely by DFT, which in a few left the potential's cell as it was.", "In our tests the cohesive energies of 22 transition metals missed by 0.4 eV per atom on average, and a compound carries its elements' errors in proportion.", "A label such as Cl1 counts that element's sites, in the structure's order.", "The formation energy is relative to bcc Rb, bcc Na, hcp Y (ferromagnetic in r²SCAN+rVV10, unlike the real metal; the moments lower that metal by about 40 meV per Y atom) and Cl₂ molecules.", "The gap of a halide in r²SCAN+rVV10 is typically 25 to 35% too narrow, by our tests."], "caution": "Some of these results are doubtful; see the notes after them.", "structure": {"cell": {"a": 7.32, "b": 7.499, "c": 12.782, "beta": 124.66}, "sites": [["Rb", "4e", 0.2359, 0.0519, 0.7497], ["Na", "2a", 0, 0, 0], ["Y", "2d", 0.5, 0, 0.5], ["Cl", "4e", 0.1751, 0.2003, 0.4654], ["Cl", "4e", 0.2685, 0.7115, 0.467], ["Cl", "4e", 0.3209, 0.009, 0.2546]], "relaxed_in": "r²SCAN+rVV10", "before_relaxation": {"source": "a calculated one from the Alexandria database", "space_group": "P2_1/c", "cell": {"a": 7.528, "b": 7.696, "c": 13.091, "beta": 124.97}, "sites": [["Rb", "4e", 0.2369, 0.0489, 0.7493], ["Na", "2a", 0, 0, 0], ["Y", "2d", 0.5, 0, 0.5], ["Cl", "4e", 0.1827, 0.2012, 0.4645], ["Cl", "4e", 0.2648, 0.7196, 0.4643], ["Cl", "4e", 0.3265, 0.0145, 0.2577]]}}, "values": {"formation_energy_eV_per_atom": -2.493, "energy_above_hull_meV_per_atom": 0, "cohesive_energy_eV_per_atom": 3.99, "band_gap_eV": 5.79, "gap_is_direct": false, "least_direct_gap_eV": 5.81, "density_g_per_cm3": 2.85, "volume_Å3_per_atom": 28.86, "magnetic_order": "none", "dimensions_of_bonding": 3, "is_polar": false, "nearest_neighbours_Å": {"Y–Cl": 2.62, "Na–Cl": 2.72, "Rb–Cl": 3.28}, "neighbours": {"Rb": "9 Cl (8 at 3.28 to 3.58 and 1 at 4.07 Å) [1 more Cl at 4.25 Å]", "Na": "6 Cl (2 at 2.72 and 4 at 2.74 Å) [NaCl₆ octahedron]", "Y": "6 Cl (2 at 2.62 and 4 at 2.63 Å) [YCl₆ octahedron]", "Cl1": "1 Y at 2.63 Å, 1 Na at 2.74 Å and 3 Rb (1 at 3.28, 1 at 3.56 and 1 at 3.58 Å)", "Cl2": "1 Y at 2.63 Å, 1 Na at 2.74 Å and 3 Rb (1 at 3.30, 1 at 3.57 and 1 at 3.58 Å)", "Cl3": "1 Y at 2.62 Å, 1 Na at 2.72 Å and 3 Rb (1 at 3.31, 1 at 3.35 and 1 at 4.07 Å)"}, "lowest_mixture_of_other_formulas": [{"formula": "Rb2YCl5", "space_group": "Pnma", "share_of_atoms": 0.8, "formation_energy_eV_per_atom": -2.575, "structure_is_from": "Alexandria"}, {"formula": "NaCl", "space_group": "Fm-3m", "share_of_atoms": 0.2, "formation_energy_eV_per_atom": -2.147, "structure_is_from": "the Materials Project"}], "energy_above_that_mixture_meV_per_atom": -3}, "notes_on_the_results": {"notes": ["Through its 6 Cl, Na shares corners with 6 Y. Through its 6 Cl, Y shares corners with 6 Na. That count leaves out Rb.", "Learned potentials relaxed some other structures of this formula and put them higher, and DFT didn't calculate them, so one may still be lower. The nearest is in space group Fm-3m, and is estimated to lie about 15 meV per atom higher.", "The relaxed crystal is itself among the listed phases, one from Alexandria.", "No moments survive from a start with parallel spins.", "The band gap is indirect, from the zone-boundary point k = (0.5, 0.5, −0.5) to Γ. The least direct gap lies at Γ. Here k is in the reciprocal axes of the conventional cell."], "on_the_method": {"known_error": "On compounds with a large volume per atom in our tests, it missed measured formation enthalpies by 0.06 eV per atom and volumes by 1.7% on average. Its competing phases and elements may have used any of our builds. Put on one zero, their energies agreed within 0.13 meV per atom in nine of ten, but about one magnetic run in fifty ended in another state."}}, "run_times": {"relaxation_and_ground_state": ["The learned potential PET-MAD, first guess at the structure, which DFT may not use (20 atoms): 13 s on 4 vCPUs (AMD EPYC).", "r²SCAN+rVV10 single point, 2 runs (20 atoms): 12 s (18 k-points, spin-polarised) and 14 s (72 k-points) on 16 vCPUs (Intel Xeon).", "r²SCAN+rVV10 relaxation (20 atoms, 18 k-points, 5 steps): 9 s on 16 vCPUs (AMD EPYC).", "r²SCAN+rVV10 single point with band energies, 2 runs (20 atoms, 24 k-points): 9 s (bands at 26 k-points) and 25 s (bands at 54 k-points) on 16 vCPUs.", "Together these used 19 vCPU-minutes."]}}